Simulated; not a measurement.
{"material": "amorphous Zr₂Al₂O₇", "defect": "Cl in place of O", "method": "These results are calculated by density functional theory, in the hybrid HSE06 unless a key names another functional. The film is modelled by 6 periodic cells, with no surface, which were chosen from 8 for a low energy and a wide gap. First the learned potential PET-MAD-S 1.6 quenched them from the melt at about 60 K/ps, with springs to keep hot anions from pairing. r²SCAN then aged each by keeping whichever of over 100 local disturbances lowered it, and r²SCAN+rVV10 relaxed it to zero stress. Plain r²SCAN then relaxed its atoms once more. Each site is a random O atom of a cell. The film only relaxes about the defect, and isn't melted or annealed with it, so an impurity that was there during growth may be bonded otherwise. Our plane-wave PAW DFT code relaxed each charge at fixed volume and spin, first in r²SCAN (500 eV) from distorted starts and from the neighbouring charges' structures, and then in HSE06 (450 eV) from the best of those, at Γ. Spin–orbit coupling and zero-point motion are left out. Charged cells have Kumagai and Oba's correction, and vertical levels that of Gake et al., both in our own code, with the film's dielectric constants from perturbation theory in r²SCAN, at Γ in one to three of its cells.", "known_error": "In our tests, mostly on vacancies, H and main-group guests in oxides and nitrides, a site's thermodynamic level in HSE06 moved by 0.05 eV in VASP at the same structures (root mean square), by 0.2 in a cell four times as large, and by 0.2 with 60% more starts, which moved a mean of six sites by 0.1. Most hardly moved, and a few by 1 eV or more. Those starts moved HSE06's vertical levels by 0.4 eV, and formation energies in both HSE06 and r²SCAN by 0.2, apart from two sites in Si₃N₄. Where we compared them, HSE06's gaps of such cells lay from about 1.5 eV under measured ones (SiO₂ and AlN) to about 1 over (Nb₂O₅), so whether a level near an edge is in a real film's gap isn't settled.", "check_against_measurements": "In HSE06, eleven vertical levels in amorphous oxides were 0.9 eV from measured absorption, photoemission and detrapping energies (root mean square), which misses our bar of 0.6, though an absorption also has the attraction that these leave out. The error in a change was 1.2 eV, against 2.1 for predicting none. HSE06's thermodynamic levels in two silicate glasses failed against redox potentials in melts: under 80% of pairs were in order, and changes were worse than predicting none. A melt compensates each charge and these cells don't, and the errors follow the defect's charge, by about 1 eV for each unit.", "definitions": "A level is the Fermi level at which two relaxed charges are equal in energy, whatever barrier lies between them. A vertical level keeps the atoms of its first charge, and has no attraction between electron and hole. Each method's edges are its own highest filled and lowest empty levels of the same cell with nothing added. They can be tail states, and they and the film's own traps can lie on the miscoordinated atoms that a fast quench leaves. U is the level at which a charge gains an electron less that at which it loses one. It is given only at sites where every carrier is on or beside the defect, so its mean needn't be the difference of the mean levels. A carrier counts as spread if under about half of it lies in a sphere of 15 atoms' volume. So small a cell can't hold a shallow, hydrogen-like state. A state with no unpaired electron is spin-restricted. Each method has its own state of each charge, which is the lowest that it found, except that one with a spread carrier has to be 0.7 eV lower to count, and one with a carrier trapped elsewhere 0.5 eV. Charges that weren't tried can be lower, as the film itself can trap further carriers. A bond is any contact within 0.45 Å of the covalent radii's sum that no third atom bridges at over 80°. Formation energies have the Fermi level at the method's own valence edge, and exchange atoms with Cl₂ molecules and O₂ molecules. They leave out what the glass itself gained, where undoing the defect shows a gain. An atom's spin or share is that in its Voronoi cell.", "charges_tried": ["+1", "0", "−1"], "site": "6 of 6", "place_angstrom": [7.9, 3.97, 3.88], "bonds_of_the_O_that_was_there_in_r2scan": "Al at 1.74, Al at 1.75, Zr at 2.26 Å", "the_host_cells_atoms_by_number_of_bonds_in_r2scan": {"Al": {"4": 12, "5": 7, "6": 1}, "O": {"2": 2, "3": 62, "4": 5, "5": 1}, "Zr": {"5": 2, "6": 11, "7": 6, "8": 1}}, "structure_before_relaxing_made_from_the_r2scan_host": {"lattice_angstrom": [[11.048, -0.117, -0.36], [-0.117, 11.041, 0.111], [-0.36, 0.111, 11.042]], "positions_angstrom": {"Al1": [9.02, 8.22, 4.74], "Al2": [2.65, 10.62, 2.35], "Al3": [5.67, 11.03, 6.75], "Al4": [3.94, 6.44, 6.28], "Al5": [9.62, 8.71, 8.34], "Al6": [8.91, 4.61, 0.63], "Al7": [7.13, 10.67, 3.68], "Al8": [0.46, 10.47, 6.82], "Al9": [2.37, 8.99, 0.42], "Al10": [9.7, 0.18, 9.19], "Al11": [9.42, 9.19, 0.56], "Al12": [5.94, 4.72, 7.82], "Al13": [8.61, 5.56, 3.72], "Al14": [2.95, 0.6, 6.79], "Al15": [5.96, 3.73, -0.02], "Al16": [3.17, 3.67, 6.39], "Al17": [4.29, 1.49, 4.34], "Al18": [1.43, 1.29, 10.84], "Al19": [8.94, 4.15, 6.28], "Al20": [6.25, 3.6, 3.49], "O21": [9.26, 1.82, 7.86], "O22": [4.35, 4.64, -0.03], "O23": [7.74, 8.59, 0.64], "O24": [0.22, 1.42, 3.34], "O25": [2.82, 5.28, 5.41], "O26": [0.23, 1.05, 9.61], "O27": [1.49, 5.88, 9.6], "O28": [1.78, 10.68, 0.77], "O29": [10.72, 8.59, 4.51], "O30": [8.55, 9.6, 3.78], "O31": [1.68, 7.55, 1.0], "O32": [3.62, 2.22, 7.44], "O33": [5.72, 3.59, 1.79], "O34": [7.41, 3.96, 7.15], "O35": [0.45, 3.9, 3.93], "O36": [10.13, 4.37, 7.55], "O37": [9.65, 5.37, 5.15], "O38": [1.59, 2.4, 1.07], "O39": [5.91, 9.32, 3.54], "O40": [2.02, 10.0, 6.14], "O41": [4.87, 10.57, 10.47], "O42": [3.09, 2.7, 4.82], "O43": [5.23, 8.0, 10.44], "O44": [5.68, 3.58, 9.15], "O45": [5.26, 7.21, 1.98], "O46": [4.41, 4.82, 7.06], "O47": [6.75, -0.06, 1.81], "O48": [1.39, 3.78, 6.79], "O49": [5.86, 2.08, 4.12], "O50": [8.96, 2.95, 1.48], "O51": [6.36, 1.15, 7.88], "O52": [6.65, 2.02, -0.24], "O53": [7.15, 5.06, 0.29], "O54": [8.7, 8.13, 6.46], "O55": [1.0, 6.65, 3.8], "O56": [8.74, 3.92, 9.99], "O57": [5.43, 5.19, 3.74], "O58": [5.74, 6.82, 6.0], "O59": [4.36, 0.34, 5.65], "O60": [9.51, 10.76, 1.37], "O61": [3.49, 7.51, 7.73], "O62": [1.48, 9.86, 3.4], "O63": [1.16, 7.09, 6.46], "O64": [2.97, 2.02, 10.27], "O65": [9.52, 2.61, 5.52], "O66": [2.39, 8.85, 9.79], "O67": [6.97, 10.97, 5.52], "O68": [7.81, 7.06, 4.05], "O69": [10.34, 8.38, 1.8], "O70": [2.74, 4.47, 2.14], "O71": [0.64, 3.54, 9.71], "O72": [1.23, 1.02, 7.15], "O73": [7.97, 8.18, 8.98], "O74": [3.69, 7.66, 4.8], "O75": [0.21, 9.27, 8.04], "O76": [6.46, 6.23, 8.55], "O77": [0.48, 5.0, 0.7], "O78": [8.52, 1.05, 3.35], "O79": [5.72, 9.39, 7.47], "O80": [10.39, -0.08, 5.23], "O81": [10.4, 7.07, 8.55], "O82": [3.71, 9.41, 1.6], "O83": [3.69, 10.89, 8.27], "O84": [8.41, 0.96, 10.11], "O85": [9.07, 6.34, 10.84], "O86": [3.33, 1.05, 2.92], "O87": [9.8, 9.58, 10.03], "O88": [9.45, 5.4, 2.22], "O89": [9.04, 10.43, 7.76], "Zr90": [1.86, 2.72, 3.06], "Zr91": [5.63, 7.43, 3.99], "Zr92": [5.73, 9.27, 1.1], "Zr93": [1.75, 8.39, 4.85], "Zr94": [8.14, 1.14, 1.0], "Zr95": [4.26, 9.05, 9.01], "Zr96": [6.95, 7.81, 7.28], "Zr97": [9.71, 2.69, 3.41], "Zr98": [2.29, 4.18, 0.01], "Zr99": [0.23, 2.64, 8.04], "Zr100": [0.19, 6.7, 1.95], "Zr101": [4.57, 1.44, 9.24], "Zr102": [10.38, 5.26, 9.42], "Zr103": [4.54, 5.3, 1.92], "Zr104": [7.62, 2.53, 8.98], "Zr105": [0.82, 5.32, 5.46], "Zr106": [10.43, 10.3, 3.2], "Zr107": [8.82, 0.69, 6.12], "Zr108": [1.4, 7.54, 8.45], "Zr109": [7.1, 7.05, 10.41], "Cl110": [7.9, 3.97, 3.88]}}, "gap_in_hse06_ev": 5.43, "gap_in_r2scan_ev": 4.22, "levels": [{"charges": "+1/0", "above_valence_edge_in_hse06_ev": 4.64, "below_conduction_edge_in_hse06_ev": 0.79, "above_valence_edge_in_r2scan_ev": 3.74, "notes_on_hse06": ["Here a carrier lies mainly on the film's atoms beyond the defect's first neighbours at charge 0, in a trap that the film has anyway or that the defect made."]}, {"charges": "0/−1", "above_valence_edge_in_hse06_ev": 4.12, "below_conduction_edge_in_hse06_ev": 1.31, "above_valence_edge_in_r2scan_ev": 3.23, "notes_on_hse06": ["Here a carrier lies mainly on the film's atoms beyond the defect's first neighbours at charge 0 and −1, in a trap that the film has anyway or that the defect made."]}, {"charges": "+1/−1", "above_valence_edge_in_hse06_ev": 4.38, "below_conduction_edge_in_hse06_ev": 1.05, "above_valence_edge_in_r2scan_ev": 3.49, "notes_on_hse06": ["Here a carrier lies mainly on the film's atoms beyond the defect's first neighbours at charge −1, in a trap that the film has anyway or that the defect made."]}], "states_in_hse06": [{"charge": "+1", "unpaired_electrons": 0, "lowest_of_the_charges_tried_at_fermi_levels": "below 4.38 eV", "formation_energy_in_hse06_ev": 1.19, "formation_energy_in_r2scan_ev": 1.93, "correction_included_in_hse06_ev": 0.22, "bonds_of_the_added_Cl": "Al at 2.23, Al at 2.25, Zr at 2.83 Å", "unpaired_electrons_tried_in_either_method": [0], "starts": {"HSE06": 1, "r²SCAN": 8}, "largest_force_ev_per_angstrom": 0.02, "relaxed_positions_of_atoms_that_moved_over_0.15_angstrom": {"Al1": [8.92, 8.36, 4.78], "Al7": [7.0, 10.93, 3.71], "Al13": [8.65, 5.73, 3.74], "Al16": [3.3, 3.67, 6.32], "Al17": [4.35, 1.19, 4.25], "Al20": [5.4, 3.39, 3.49], "O30": [8.45, 9.75, 3.86], "O33": [5.41, 3.56, 1.75], "O35": [0.61, 3.89, 3.89], "O36": [10.3, 4.41, 7.48], "O39": [5.8, 9.5, 3.71], "O42": [3.79, 2.92, 4.49], "O45": [5.36, 7.35, 1.98], "O48": [1.48, 3.62, 6.64], "O49": [5.89, 1.61, 3.66], "O57": [5.15, 5.22, 3.63], "O67": [7.0, 11.16, 5.61], "O70": [2.76, 4.57, 2.03], "O86": [3.15, 0.96, 3.01], "Zr90": [2.0, 2.8, 2.94], "Zr91": [5.54, 7.61, 3.99], "Zr97": [9.91, 2.64, 3.35], "Zr103": [4.55, 5.48, 1.78], "Cl110": [7.49, 3.87, 4.16]}}, {"charge": "0", "unpaired_electrons": 1, "carriers": "some trapped elsewhere in the film", "formation_energy_in_hse06_ev": 5.83, "formation_energy_in_r2scan_ev": 5.68, "bonds_of_the_added_Cl": "Al at 2.23, Al at 2.26, Zr at 2.82 Å", "atoms_with_most_spin": [{"atom": "Zr91", "spin": 0.37, "from_the_added_atom_angstrom": 4.3, "bonds": "O at 2.02, O at 2.09, O at 2.10, O at 2.10, O at 2.29, O at 2.61 Å"}, {"atom": "Zr96", "spin": 0.25, "from_the_added_atom_angstrom": 5.1, "bonds": "O at 2.00, O at 2.00, O at 2.02, O at 2.07, O at 2.12 Å"}], "other_minima": [{"uncorrected_energy_over_this_in_hse06_ev": 0.58, "unpaired_electrons": 1}], "unpaired_electrons_tried_in_either_method": [1], "starts": {"HSE06": 3, "r²SCAN": 17}, "largest_force_ev_per_angstrom": 0.031, "relaxed_positions_of_atoms_that_moved_over_0.15_angstrom": {"Al1": [8.88, 8.36, 4.81], "Al7": [6.98, 10.94, 3.68], "Al13": [8.67, 5.7, 3.75], "Al17": [4.35, 1.14, 4.25], "Al20": [5.4, 3.34, 3.48], "O21": [9.26, 1.97, 7.78], "O30": [8.42, 9.74, 3.85], "O32": [3.64, 2.15, 7.29], "O33": [5.45, 3.54, 1.74], "O35": [0.63, 3.89, 3.88], "O36": [10.28, 4.4, 7.52], "O39": [5.71, 9.59, 3.52], "O42": [3.78, 2.87, 4.48], "O45": [5.47, 7.35, 2.08], "O47": [6.87, -0.07, 1.7], "O48": [1.46, 3.63, 6.65], "O49": [5.89, 1.58, 3.66], "O57": [5.16, 5.15, 3.66], "O67": [6.99, 11.16, 5.61], "O70": [2.81, 4.58, 2.05], "O86": [3.16, 0.94, 3.0], "Zr90": [2.04, 2.81, 2.94], "Zr91": [5.59, 7.68, 4.15], "Zr97": [9.93, 2.63, 3.34], "Zr103": [4.64, 5.5, 1.83], "Cl110": [7.51, 3.83, 4.14]}}, {"charge": "−1", "unpaired_electrons": 0, "carriers": "some trapped elsewhere in the film", "lowest_of_the_charges_tried_at_fermi_levels": "above 4.38 eV", "formation_energy_in_hse06_ev": 9.95, "formation_energy_in_r2scan_ev": 8.91, "correction_included_in_hse06_ev": 0.04, "bonds_of_the_added_Cl": "Al at 2.20, Zr at 2.80 Å", "shortest_new_or_shortened_unbridged_contacts_between_the_films_cations": ["Al1–Al13 at 2.54 Å"], "trapped_pairs": [{"what": "a pair of electrons", "mainly_on": [{"atom": "Al13", "share": 0.39, "from_the_added_atom_angstrom": 3.1, "bonds": "O at 1.80, O at 1.85, O at 1.94, Al at 2.54 Å"}, {"atom": "Al1", "share": 0.23, "from_the_added_atom_angstrom": 4.4, "bonds": "O at 1.80, O at 1.83, O at 1.83, O at 1.94, Al at 2.54 Å"}]}], "other_minima": [{"uncorrected_energy_over_this_in_hse06_ev": 0.81, "unpaired_electrons": 2}], "unpaired_electrons_tried_in_either_method": [0, 2], "starts": {"HSE06": 2, "r²SCAN": 20}, "largest_force_ev_per_angstrom": 0.04, "relaxed_positions_of_atoms_that_moved_over_0.15_angstrom": {"Al1": [8.87, 8.45, 4.86], "Al2": [2.39, 10.61, 2.36], "Al3": [5.59, 11.01, 6.89], "Al4": [3.78, 6.44, 6.43], "Al7": [6.86, 11.03, 3.72], "Al9": [2.17, 8.64, 0.69], "Al11": [10.0, 8.97, 0.53], "Al13": [9.66, 6.44, 3.52], "Al17": [4.36, 1.24, 4.25], "Al20": [5.34, 3.57, 3.47], "O21": [9.2, 1.97, 7.69], "O22": [4.35, 4.78, -0.22], "O23": [8.4, 8.26, 0.73], "O24": [0.24, 1.79, 3.34], "O25": [2.72, 5.28, 5.54], "O29": [10.66, 9.17, 4.97], "O30": [8.49, 10.12, 4.21], "O31": [2.69, 6.97, 1.35], "O33": [5.26, 3.71, 1.74], "O35": [0.69, 4.21, 3.75], "O36": [10.31, 4.47, 7.17], "O37": [9.73, 5.07, 4.77], "O39": [5.55, 9.72, 3.51], "O41": [4.68, 10.71, 10.6], "O42": [3.81, 2.98, 4.51], "O43": [5.38, 8.23, 10.62], "O45": [5.51, 7.47, 2.09], "O46": [4.31, 4.78, 7.22], "O47": [7.0, -0.15, 1.73], "O48": [1.42, 3.43, 6.48], "O49": [5.87, 1.69, 3.58], "O51": [6.28, 1.11, 8.04], "O52": [6.8, 2.1, -0.1], "O54": [8.88, 8.03, 6.61], "O55": [0.54, 6.82, 3.95], "O56": [8.85, 3.81, 9.88], "O57": [4.82, 5.43, 3.56], "O58": [5.47, 6.71, 6.04], "O60": [9.8, 10.53, 1.47], "O61": [3.42, 7.56, 7.86], "O62": [1.2, 9.9, 3.41], "O65": [9.19, 2.68, 5.27], "O66": [2.4, 8.69, 10.05], "O67": [6.8, 11.27, 5.62], "O68": [7.08, 8.13, 5.01], "O69": [11.52, 7.96, 0.85], "O70": [2.6, 4.59, 1.95], "O71": [0.73, 3.56, 9.42], "O72": [1.29, 0.84, 7.43], "O73": [7.91, 8.28, 8.87], "O74": [3.45, 7.81, 4.92], "O77": [0.53, 4.88, 0.49], "O78": [8.76, 1.26, 3.12], "O80": [10.61, 0.53, 5.32], "O82": [3.52, 9.4, 1.76], "O85": [9.04, 6.15, 10.5], "O86": [3.09, 0.99, 3.05], "O87": [9.89, 9.53, 9.91], "O88": [9.77, 5.37, 2.07], "O89": [9.19, 10.51, 7.63], "Zr90": [1.95, 2.82, 2.92], "Zr91": [5.36, 7.69, 4.16], "Zr92": [5.52, 9.44, 1.31], "Zr93": [1.54, 8.49, 4.94], "Zr94": [8.36, 1.1, 1.0], "Zr95": [4.27, 9.03, 9.16], "Zr96": [6.91, 7.77, 7.1], "Zr97": [9.76, 3.17, 3.3], "Zr98": [2.43, 4.09, -0.24], "Zr99": [0.23, 2.48, 7.92], "Zr100": [0.95, 6.07, 2.02], "Zr102": [10.42, 5.21, 9.26], "Zr103": [4.42, 5.76, 1.67], "Zr105": [0.73, 5.23, 5.74], "Zr106": [10.32, 10.79, 3.44], "Zr109": [7.27, 7.18, 10.41], "Cl110": [7.33, 4.38, 3.96]}}]}